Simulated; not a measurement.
{"formula": "VCoB3", "space_group": "Cmcm", "property": "electric field gradients and quadrupole couplings", "method": {"name": "r²SCAN", "program": "dft", "known_error": "In our tests on 74 crystals, 83 quadrupole couplings of various elements lay typically 10% from the measured ones, and within 25% four times in five, though small ones can be far off."}, "notes": ["The gradients are for atoms at rest. Vzz is the tensor's principal value of largest size. A coupling is the size of eQVzz/h, for the isotope's tabulated quadrupole moment Q (Stone, IAEA, INDC(NDS)-0833, 2021). A site's number counts its element's sites in the structure's order."], "caution": "Some of these results are doubtful; see the notes after them.", "structure": {"cell": {"a": 2.989, "b": 17.372, "c": 2.965}, "sites": [["V", "4c", 0, 0.0747, 0.25], ["Co", "4c", 0, 0.7959, 0.25], ["B", "4c", 0, 0.3751, 0.25], ["B", "4c", 0, 0.475, 0.25], ["B", "4c", 0, 0.6796, 0.25]], "relaxed_in": "r²SCAN", "starting_structure": "a calculated one from the Materials Project"}, "values": {"sites": {"V": {"Vzz_1e21_V_per_m2": 1.14, "asymmetry": 0.75, "isotope": "51V", "quadrupole_coupling_size_MHz": 1.44, "highest_NQR_line_MHz": 0.29}, "Co": {"Vzz_1e21_V_per_m2": -1.21, "asymmetry": 0.44, "isotope": "59Co", "quadrupole_coupling_size_MHz": 12.3, "highest_NQR_line_MHz": 2.59}, "B1": {"Vzz_1e21_V_per_m2": 0.08, "asymmetry": 0.53, "Vzz_axis": "along c", "isotope": "11B", "quadrupole_coupling_size_MHz": 0.081, "highest_NQR_line_MHz": 0.042}, "B2": {"Vzz_1e21_V_per_m2": 0.26, "asymmetry": 0.12, "Vzz_axis": "along a", "isotope": "11B", "quadrupole_coupling_size_MHz": 0.259, "highest_NQR_line_MHz": 0.13}, "B3": {"Vzz_1e21_V_per_m2": 0.26, "asymmetry": 0.04, "Vzz_axis": "along a", "isotope": "11B", "quadrupole_coupling_size_MHz": 0.256, "highest_NQR_line_MHz": 0.128}}}, "ground_state": {"method": "r²SCAN", "program": "dft", "energy_above_hull_meV_per_atom": 0, "magnetic_order": "none"}, "notes_on_the_results": {"notes": ["By Löwdin's projections, B1's p orbital along the axis of Vzz holds 0.87 electrons, and the two across it 0.92 each on average; B2's p orbital along the axis of Vzz holds 0.92 electrons, and the two across it 0.88 each on average; B3's p orbital along the axis of Vzz holds 0.90 electrons, and the two across it 0.89 each on average. These counts move charge from anions to cations, so they compare only between sites with like neighbours, and to about 0.03 electron. So small an imbalance says little about the gradient.", "At V and Co, a coarser mesh of k-points may change the gradient by up to a quarter, or by 0.04 × 10²¹ V/m² where it is small."]}, "run_times": {"this_property": ["r²SCAN single point with electric field gradients, 2 runs (10 atoms): 12 s (2,592 k-points) and 20 s (5,040 k-points) on 16 vCPUs.", "r²SCAN single point (10 atoms, 1,152 k-points): 28 s on 4 vCPUs (AMD EPYC).", "Together these used 10 vCPU-minutes."]}}